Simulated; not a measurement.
{"formula": "CsCaCl3", "space_group": "Pm-3m", "property": "relaxed structure and ground state", "method": {"name": "optB88-vdW", "program": "VASP 6.6.1", "in_general": "The crystal is relaxed with density functional theory in VASP, a plane-wave PAW code, using optB88-vdW, a nonlocal van der Waals functional, with spin. DFT starts from a learned potential's guess (PET-MAD or PET-OMat) where that lies near the starting structure, and from the starting structure too where the guess goes far. A few collinear magnetic orders are tried wherever a moment survives, and the relaxation keeps the starting symmetry unless such an order lowers it. All this is at 0 K, for perfectly ordered crystals, without zero-point energy, spin–orbit coupling or a Hubbard U. VASP gives the energies, forces and stresses, and our own optimiser moves the atoms and the cell, with the stress corrected for the finite cutoff."}, "values": {"volume_Å3_per_atom": 31.03, "density_g_per_cm3": 2.99, "formation_energy_eV_per_atom": -2.604, "band_gap_eV": 5.45, "least_direct_gap_eV": 5.65, "magnetic_order": "none"}, "structure": {"cell": {"a": 5.373}, "sites": [["Cs", "1a", 0, 0, 0], ["Ca", "1b", 0.5, 0.5, 0.5], ["Cl", "3c", 0, 0.5, 0.5]], "relaxed_in": "optB88-vdW", "starting_structure": "the ideal cubic perovskite, at the Materials Project's calculated volume", "before_relaxation": {"space_group": "Pm-3m", "cell": {"a": 5.418}, "sites": [["Cs", "1a", 0, 0, 0], ["Ca", "1b", 0.5, 0.5, 0.5], ["Cl", "3c", 0, 0.5, 0.5]]}}, "notes_on_the_results": {"notes": ["Relaxed CsCaCl₃: space group Pm-3m, 5 atoms in the primitive cell, 31.03 Å³ per atom, 2.99 g/cm³", "Neighbours: Cs has 12 Cl at 3.80 Å [CsCl₁₂ cuboctahedron]. Ca has 6 Cl at 2.69 Å [CaCl₆ octahedron]. Cl has 2 Ca at 2.69 Å (180° apart) and 4 Cs at 3.80 Å.", "Formation energy: −2.604 eV per atom, from bcc Cs (space group Im-3m), fcc Ca (space group Fm-3m) and Cl₂ molecules.", "Magnetism: no moments survive from a start with parallel spins.", "Band gap (optB88-vdW): 5.45 eV, indirect, from R to Γ. The least direct gap is 5.65 eV, at Γ."]}, "run_times": {"this_calculation": ["The learned potential PET-MAD, first guess at the structure, which DFT may not use (5 atoms): 10 s on 4 vCPUs (AMD EPYC).", "VASP, optB88-vdW single point, 2 runs (5 atoms): 21 s (32 k-points, spin-polarised, light settings) and 25 s (128 k-points) on 16 vCPUs (AMD EPYC).", "The learned potential PET-OMat, finite-difference Hessian to precondition DFT's relaxation (5 atoms): 10 s on 4 vCPUs (AMD EPYC).", "VASP, optB88-vdW relaxation (5 atoms, 32 k-points, 3 steps): 49 s on 16 vCPUs (AMD EPYC).", "VASP, optB88-vdW single point with band energies (5 atoms, 54 k-points, bands at 46 k-points): 37 s on 16 vCPUs (AMD EPYC).", "Together these used 37 vCPU-minutes."]}}